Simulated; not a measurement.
{"formula": "CuZn2WO6", "space_group": "P2_1/c", "property": "band gap", "method": {"name": "HSE06, without phonons or spin–orbit coupling, but for the values that name the coupling", "program": "dft", "known_error": "In our tests on nine magnetic oxides of copper, HSE06's gap was always wider than the measured one, by 1.4 eV on average."}, "notes": ["Whether the gap is direct is judged in the zone of the magnetic cell, which is twice as large as the crystal's primitive cell and folds its bands.", "Excitations within a partly filled d shell can absorb light far below this gap.", "That is with the moments along c, and is only an estimate, since a magnet's band edges may be other states in the two methods.", "The remaining notes are on the crystal's structure and ground state.", "r²SCAN can choose the wrong magnetic order, or give one to a crystal that really has none."], "structure": {"cell": {"a": 4.951, "b": 5.079, "c": 9.826, "beta": 120.85}, "sites": [["Cu", "2a", 0, 0, 0], ["Zn", "4e", 0.2241, 0.0296, 0.7357], ["W", "2d", 0.5, 0, 0.5], ["O", "4e", 0.2098, 0.7035, 0.3942], ["O", "4e", 0.1394, 0.1931, 0.4558], ["O", "4e", 0.4443, 0.1179, 0.3018]], "relaxed_in": "r²SCAN", "starting_structure": "a calculated one from the Alexandria database"}, "values": {"band_gap_eV": 3.37, "gap_type": "direct", "least_direct_gap_eV": 3.37, "band_gap_with_spin_orbit_eV": 3.35, "sizes_of_the_largest_moments_within_atomic_spheres_μB": {"Cu": 0.73}}, "ground_state": {"method": "r²SCAN", "program": "dft", "energy_above_hull_meV_per_atom": 101, "band_gap_eV": 1.44, "band_gap_with_spin_orbit_eV": 1.42, "magnetic_order": "antiferromagnetic"}, "notes_on_the_results": {"notes": ["The gap with spin–orbit coupling is HSE06's, less the 0.02 eV that the coupling takes from the gap in r²SCAN on this structure.", "The remaining notes are on the crystal's structure and ground state.", "Another structure of this formula, one from the Materials Project in space group P1, lies 17 meV per atom below the crystal."]}, "run_times": {"this_property": ["HSE06 single point with band energies (40 atoms, 18 k-points, bands at 8 k-points, spin-polarised): 99 s on 32 vCPUs (Intel Xeon)."]}}